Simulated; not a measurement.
{"series": "Capture at the (+3/+2) level of Y_Al in α-Al₂O₃, alone and with a neighbouring defect", "what_changes": "the neighbour", "about": "These values are gathered from the members' own records, and the series may have further members that aren't given here. A pair of members is compared in the methods that have both. The methods disagree on it if two put it in opposite orders, each by more than any stated margin, and it's otherwise too close to tell if one is within that margin. Signs are counted likewise. A percentage is null where the mean size is within the margin. Agreement between methods doesn't show that they're right.", "quantities": [{"quantity": "the level above the valence band, in eV", "methods_and_checks": ["DFT, in supercells of 120 to 224 sites, with the screened hybrid HSE06, r²SCAN with 1/ε∞ of exact exchange (DD-r²SCAN), the middle-range hybrid HISS and plain r²SCAN. Each has its own band edges and its own curves, along the line between the two charges' minima. A small v is a vacancy. HSE06's levels passed their lab check, missing 55 measured ones, mostly in Si, Ge and GaN, by 0.13 eV on average (10% of the gap), while HISS's and r²SCAN's failed it. HSE06's differences within a host missed by 0.14 eV, nearly their own mean size, its only three in oxides were about 0.4 eV too shallow, and no gate oxide or silicon nitride was checked."], "members": [{"member": "Y_Al–v_Al", "note": "Its own record has further notes. It's outside the gap in r²SCAN. The search for starts, in HSE06 or r²SCAN, met a state well under its own lowest Y_Al–v_Al(+3), at this charge or another, in which the host had rearranged further or another defect had formed. That state wasn't taken as a start. The search for starts, in HSE06 or r²SCAN, met a state well under its own lowest Y_Al–v_Al(+2), at this charge or another, in which the host had rearranged further or another defect had formed. That state wasn't taken as a start.", "HSE06": 0.1, "HISS": 0.64, "r²SCAN": -0.54}, {"member": "Y_Al–v_O", "note": "It's outside the gap in r²SCAN.", "DD-r²SCAN": 1.35, "r²SCAN": -0.38}, {"member": "C_Al–Y_Al", "note": "Its own record has further notes. It's outside the gap in r²SCAN. The search for starts, in HSE06 or r²SCAN, met a state well under its own lowest C_Al–Y_Al(+3), at this charge or another, in which the host had rearranged further or another defect had formed. That state wasn't taken as a start.", "DD-r²SCAN": 1.28, "HISS": 0.72, "r²SCAN": -0.46}, {"member": "N_O–Y_Al", "note": "+2 is never the stable charge. Its own record has further notes. In N_O–Y_Al(+3), N has left its site. The search for starts, in HSE06 or r²SCAN, met a state well under its own lowest N_O–Y_Al(+3), at this charge or another, in which the host had rearranged further or another defect had formed. That state wasn't taken as a start.", "HSE06": 1.16, "DD-r²SCAN": 1.94, "HISS": 1.67, "r²SCAN": 0.16}]}, {"quantity": "the mean of the two charges' relaxation energies, in eV", "methods_and_checks": ["DFT, in supercells of 120 to 224 sites, with the screened hybrid HSE06, r²SCAN with 1/ε∞ of exact exchange (DD-r²SCAN), the middle-range hybrid HISS and plain r²SCAN. Each has its own band edges and its own curves, along the line between the two charges' minima. A small v is a vacancy. These missed their lab check: 20 in HSE06, mostly in GaN, were too large by 0.17 eV on average (53% of their mean), as an offset and not a factor, though changes within a host were good to 28%."], "members": [{"member": "Y_Al–v_Al", "note": "Its own record has further notes. HSE06's and HISS's rest on an extended curve. In HSE06 Y_Al–v_Al(+2) changes its electronic state on the way to the conduction band, probably as its remaining hole hops to the carrier's atom.", "HSE06": 1.38, "DD-r²SCAN": 1.78, "HISS": 1.8}, {"member": "Y_Al–v_O", "note": "HSE06's and r²SCAN's rest on an extended curve.", "HSE06": 1.42, "DD-r²SCAN": 1.67, "HISS": 1.67}, {"member": "C_Al–Y_Al", "note": "Its own record has further notes. HSE06's and r²SCAN's rest on an extended curve.", "HSE06": 1.37, "DD-r²SCAN": 1.65, "HISS": 1.65, "r²SCAN": 0.93}, {"member": "N_O–Y_Al", "note": "+2 is never the stable charge. Its own record has further notes. In N_O–Y_Al(+3), N has left its site. r²SCAN's rests on an extended curve.", "HSE06": 3.73, "DD-r²SCAN": 4.18, "HISS": 4.26, "r²SCAN": 3.24}]}, {"quantity": "the classical barrier to capturing a hole, in eV, where the level is in the gap and the curves give one under 2.5", "methods_and_checks": ["DFT, in supercells of 120 to 224 sites, with the screened hybrid HSE06, r²SCAN with 1/ε∞ of exact exchange (DD-r²SCAN), the middle-range hybrid HISS and plain r²SCAN. Each has its own band edges and its own curves, along the line between the two charges' minima. A small v is a vacancy. These missed their lab check: half of 16 in HSE06 were 0.12 to 2.3 eV where the measured activation energy is under 0.09, so a high one doesn't show that the real capture is slow."], "members": [{"member": "Y_Al–v_Al", "note": "Its own record has further notes.", "DD-r²SCAN": 0.05}, {"member": "Y_Al–v_O", "DD-r²SCAN": 0.01}, {"member": "C_Al–Y_Al", "note": "Its own record has further notes.", "DD-r²SCAN": 0.02}, {"member": "N_O–Y_Al", "note": "+2 is never the stable charge. Its own record has further notes. In N_O–Y_Al(+3), N has left its site."}]}]}